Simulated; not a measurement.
{"formula": "CsSbSe2", "space_group": "P2_1/c", "property": "relaxed structure and ground state", "method": {"name": "LDA", "program": "dft", "in_general": "The crystal is relaxed with density functional theory in a plane-wave PAW code, using LDA, the local density approximation, with spin. DFT starts from a learned potential's guess (PET-MAD or PET-OMat) where that lies near the starting structure, and from the starting structure too where the guess goes far. A few collinear magnetic orders are tried wherever a moment survives, and the relaxation keeps the starting symmetry unless such an order lowers it. All this is at 0 K, for perfectly ordered crystals, without zero-point energy, spin–orbit coupling, a Hubbard U or long-range dispersion forces.", "caveats": ["Its PAW files were made for PBE, and in tests two programs' LDA formation energies typically differed by 0.01 eV per atom, and by 0.02 in oxides."]}, "values": {"volume_Å3_per_atom": 32.68, "density_g_per_cm3": 5.24, "formation_energy_eV_per_atom": -0.708, "band_gap_eV": 1.1, "least_direct_gap_eV": 1.44, "magnetic_order": "none"}, "structure": {"cell": {"a": 7.331, "b": 9.949, "c": 7.341, "beta": 102.41}, "sites": [["Cs", "4e", 0.1602, 0.5577, 0.2843], ["Sb", "4e", 0.4153, 0.171, 0.3683], ["Se", "4e", 0.1672, 0.249, 0.0425], ["Se", "4e", 0.3314, 0.5756, 0.7899]], "relaxed_in": "LDA", "starting_structure": "a measured one from the Crystallography Open Database", "before_relaxation": {"space_group": "P2_1/c", "cell": {"a": 15.47, "b": 10.161, "c": 7.422, "beta": 102.07}, "sites": [["Cs", "4e", 0.1638, 0.061, 0.2057], ["Cs", "4e", 0.3268, 0.5705, 0.2808], ["Sb", "4e", 0.0443, 0.6689, 0.1373], ["Sb", "4e", 0.4498, 0.1643, 0.3532], ["Se", "4e", 0.0854, 0.0627, 0.7108], ["Se", "4e", 0.1523, 0.7426, 0.9416], ["Se", "4e", 0.3315, 0.2482, 0.0303], ["Se", "4e", 0.4061, 0.5771, 0.8084]]}}, "measured": ["Measured at an unlisted temperature: a = 15.470 Å, b = 10.161 Å, c = 7.422 Å and β = 77.93° (Doklady Akademii Nauk SSSR 252, 872, 1980; COD 1540205). The relaxed volume is 8.3% smaller. The relaxed crystal is more symmetric than the measured one: its cell's shape differs by strains of up to 2.6%, and its atoms are displaced by up to 0.24 Å. The measured crystal has twice as many atoms in its primitive cell."], "notes_on_the_results": {"notes": ["Relaxed CsSbSe₂: space group P2_1/c, 16 atoms in the primitive cell, 32.68 Å³ per atom, 5.24 g/cm³", "The crystal began in space group P2_1/c with 32 atoms in the primitive cell, and ended within 0.03 Å of this higher symmetry.", "Neighbours: Cs has 9 Se at 3.51 to 4.10 Å and 1 Sb at 3.70 Å. Sb has 5 Se (4 at 2.56 to 2.94 and 1 at 3.48 Å). Se1 has 2 Sb at 2.56 and 2.79 Å (96° apart) and 4 Cs at 3.51 to 3.59 Å. Se2 has 3 Sb (1 at 2.56, 1 at 2.94 and 1 at 3.48 Å, the nearest two 92° apart) and 5 Cs at 3.66 to 4.10 Å. The shortest Sb–Sb distance is 3.98 Å.", "DFT ends in this structure both from the starting structure and from a learned potential's guess.", "Formation energy: −0.708 eV per atom, from bcc Cs (space group Im-3m), rhombohedral Sb (space group R-3m) and trigonal Se (space group P3_121).", "Magnetism: no moments survive from a start with parallel spins.", "Band gap (LDA): 1.10 eV, indirect, from a point near k = (0.03, 0, 0.36) to a point near k = (0.38, 0, 0). The least direct gap is 1.44 eV, at a point near k = (0.36, 0.06, 0.04). Here k is in the reciprocal axes of the conventional cell."]}, "run_times": {"this_calculation": ["The learned potential PET-MAD, first guess at the structure, which DFT may not use (32 atoms): 12 s on 4 vCPUs (AMD EPYC).", "LDA single point, 3 runs (32 atoms): from 12 s (12 k-points, spin-polarised) to 18 s (40 k-points) on 16 vCPUs, summing to 42 s.", "LDA single point, 2 runs (16 atoms): 12 s (20 k-points, spin-polarised) and 19 s (90 k-points) on 4 vCPUs (AMD EPYC).", "LDA relaxation, 3 runs (32 atoms): from 14 s (6 k-points, 7 steps) to 29 s (12 k-points, 10 steps) on 16 vCPUs, summing to 60 s.", "LDA relaxation (16 atoms, 20 k-points, 5 steps): 14 s on 4 vCPUs (AMD EPYC).", "LDA single point with band energies, 2 runs (16 atoms, 20 k-points): 9 s (bands at 66 k-points) and 11 s (bands at 62 k-points) on 16 vCPUs (AMD EPYC).", "LDA single point with band energies, 2 runs (16 atoms, 20 k-points): 9 s (bands at 10 k-points) and 12 s (bands at 25 k-points) on 4 vCPUs (AMD EPYC).", "Together these used 38 vCPU-minutes."]}}